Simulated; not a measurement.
{"formula": "La5As4N", "space_group": "I4", "property": "electric field gradients and quadrupole couplings", "method": {"name": "r²SCAN+rVV10", "program": "dft", "known_error": "In our tests on 74 crystals, 83 quadrupole couplings of various elements lay typically 10% from the measured ones, and within 25% four times in five, though small ones can be far off."}, "notes": ["The gradients are for atoms at rest. Vzz is the tensor's principal value of largest size. A coupling is the size of eQVzz/h, for the isotope's tabulated quadrupole moment Q (Stone, IAEA, INDC(NDS)-0833, 2021). A site's number counts its element's sites in the structure's order."], "caution": "The crystal's structure or ground state is in some doubt; see the notes after the results.", "structure": {"cell": {"a": 9.461, "c": 6.138}, "sites": [["La", "2a", 0, 0, 0], ["La", "8c", 0.0923, 0.2788, 0.4454], ["As", "8c", 0.0946, 0.3019, 0.9398], ["N", "2a", 0, 0, 0.3797]], "relaxed_in": "r²SCAN+rVV10", "starting_structure": "a calculated one from the Alexandria database"}, "values": {"sites": {"La1": {"Vzz_1e21_V_per_m2": 6.99, "asymmetry": 0.0, "isotope": "139La", "quadrupole_coupling_size_MHz": 34.8, "highest_NQR_line_MHz": 7.46}, "La2": {"Vzz_1e21_V_per_m2": 4.54, "asymmetry": 0.24, "isotope": "139La", "quadrupole_coupling_size_MHz": 22.6, "highest_NQR_line_MHz": 4.82}, "As": {"Vzz_1e21_V_per_m2": -1.97, "asymmetry": 0.18, "Vzz_axis": "towards a neighbouring La", "isotope": "75As", "quadrupole_coupling_size_MHz": 14.8, "highest_NQR_line_MHz": 7.45}, "N": {"Vzz_1e21_V_per_m2": -1.28, "asymmetry": 0.0, "isotope": "14N", "quadrupole_coupling_size_MHz": 0.631, "highest_NQR_line_MHz": 0.473}}}, "ground_state": {"method": "r²SCAN+rVV10", "program": "dft", "energy_above_hull_meV_per_atom": 102, "magnetic_order": "none"}, "notes_on_the_results": {"notes": ["By Löwdin's projections, As's p orbital along the axis of Vzz holds 1.32 electrons, and the two across it 1.32 each on average. These counts move charge from anions to cations, so they compare only between sites with like neighbours, and to about 0.03 electron. In our tests an imbalance of under 0.2 electron followed the gradient poorly.", "The remaining notes are on the crystal's structure and ground state.", "In r²SCAN+rVV10, a gap as narrow as this crystal's is often half the real one, or less."]}, "run_times": {"this_property": ["r²SCAN+rVV10 single point with electric field gradients (10 atoms, 160 k-points): 61 s on 4 vCPUs (Intel Xeon).", "r²SCAN+rVV10 single point (10 atoms, 160 k-points): 76 s on 4 vCPUs (Intel Xeon).", "Together these used 9.1 vCPU-minutes."]}}